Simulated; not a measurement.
{"material": "amorphous Nb₀.₉Hf₀.₁O₂.₄₅ on Ge₇Sn", "family": "amorphous insulators on silicon, germanium and other cubic channels", "design": {"channel": "Ge7Sn", "host": "Nb", "guest": "Hf", "share": 0.1, "nitrogen": 0}, "what": "one cell of amorphous Nb₀.₉Hf₀.₁O₂.₄₅", "formula": "Hf3Nb26O71", "method": "Quenched from the melt with the learned potential PET-MAD, which also gave the vibrations, and relaxed with its cell in r²SCAN (our DFT code). The gap with vibrations is from one snapshot, so its difference from the gap at rest is noisy. A gap is at Γ. It passes over one filled level for every 20 anions, and up to as many empty ones that are spread over fewer than ten atoms. Our DFT code is version 0.2.0, and VASP is version 6.6.1, in our patched build r10. PET-MAD gives forces in two ways, as the gradient of its energy and by a quicker direct prediction, which needn't agree with it. This cell was quenched with the gradient, and the glasses in the method's own check against measurements with the direct forces. The optical permittivity is from r²SCAN in VASP.", "check_against_measurements": {"summary": "This method failed its check, against internal photoemission from one group on 12 channels and photoemission from seven groups on silicon. Between channels, a change in the insulator's conduction edge over the channel's valence edge was 0.68 eV off (root mean square), where 0.5 was allowed and predicting no change gives 0.70. A change of insulator was 0.69 eV off for electrons, against 0.64, and 0.87 for holes, against 0.92. Without silica, both were about twice as far off as predicting no change. Against internal photoemission, the conduction edges of insulators other than silica lay 0.5 eV too low on silicon, on average, and 0.5 eV too high on germanium. Barriers for holes were 0.7 eV too high on average, and Al₂O₃'s and HfO₂'s on silicon 0.9 to 2.3 eV too high. Nine of the alloy channels weren't compared, SiGe among them. The channel's gap, which the barrier for electrons subtracts, is unchecked, as are the density, the permittivity and the bonds.", "properties": {}}, "caveats": ["By our own rule, a cell is partly crystallised if its cations' strongest Bragg peak is over half a perfect crystal's. Glassy ones have 0.15 to 0.4 of it, and some lie between.", "The hybrid's gaps of these glasses can miss those of real films by about 2 eV either way. Silica's is 9.9 eV against a measured 8.9 (Afanas'ev and Stesmans, 2000)."], "quench_ps": 14.4, "partly_crystallised": false, "density_g_cm3": 4.398, "optical_permittivity_zz": 4.305, "gap_ev": {"r2scan": 3.437, "hse06": 4.443, "dielectric_dependent_pbe0": 5.047, "dielectric_dependent_pbe0_with_vibrations": 4.805}, "cations": {"Hf": {"anions_around": 6.0, "median_bond_angstrom": 2.084}, "Nb": {"anions_around": 5.308, "median_bond_angstrom": 1.952}}, "largest_force_left_ev_angstrom": 0.026, "structure_from_learned_potential": {"lattice_angstrom": [[11.641, 0.0, 0.0], [0.0, 11.641, 0.0], [0.0, 0.0, 11.641]], "sites_fractional": [["Hf", 0.2957, 0.6887, 0.6427], ["O", 0.9945, 0.6421, 0.1469], ["O", 0.7745, 0.5494, 0.2173], ["O", 0.3447, 0.3319, 0.5459], ["Nb", 0.0121, 0.8855, 0.2801], ["Nb", 0.4118, 0.6325, 0.3479], ["Nb", 0.0865, 0.1544, 0.6219], ["Nb", 0.8057, 0.7521, 0.6443], ["O", 0.0959, 0.4481, 0.1689], ["O", 0.4108, 0.8241, 0.6033], ["O", 0.5339, 0.1885, 0.8821], ["Nb", 0.4426, 0.8846, 0.1649], ["O", 0.1592, 0.4752, 0.4617], ["O", 0.5385, 0.9725, 0.7676], ["O", 0.3257, 0.9893, 0.1779], ["Nb", 0.5624, 0.3575, 0.903], ["Nb", 0.1819, 0.9201, 0.8218], ["O", 0.6426, 0.7863, 0.6348], ["Nb", 0.7255, 0.7745, 0.9039], ["O", 0.5852, 0.9234, 0.2352], ["O", 0.2094, 0.2929, 0.744], ["O", 0.3969, 0.7849, 0.2911], ["O", 0.3138, 0.1412, 0.9149], ["O", 0.6715, 0.303, 0.0354], ["O", 0.773, 0.6429, 0.798], ["Nb", 0.9297, 0.5036, 0.1997], ["O", 0.1177, 0.9986, 0.3361], ["O", 0.6062, 0.3971, 0.769], ["Nb", 0.8044, 0.0167, 0.4909], ["Nb", 0.9304, 0.3417, 0.9018], ["Hf", 0.0712, 0.2769, 0.1247], ["O", 0.7559, 0.7694, 0.2854], ["O", 0.9593, 0.5413, 0.3533], ["O", 0.2259, 0.5313, 0.6796], ["Nb", 0.4392, 0.641, 0.942], ["Nb", 0.8134, 0.2256, 0.6958], ["O", 0.9019, 0.4635, 1.0], ["Nb", 0.2095, 0.396, 0.6011], ["O", 0.0127, 0.7609, 0.3687], ["O", 0.0904, 0.3119, 0.9432], ["Nb", 0.0214, 0.7676, 0.0441], ["O", 0.9128, 0.2269, 0.0311], ["O", 0.962, 0.4599, 0.7847], ["O", 0.911, 0.3323, 0.2064], ["O", 0.4284, 0.7668, 0.059], ["O", 0.1508, 0.2423, 0.2798], ["Nb", 0.7726, 0.2368, 0.1369], ["O", 0.5719, 0.7371, 0.8929], ["O", 0.1309, 0.051, 0.7486], ["O", 0.7757, 0.8681, 0.7934], ["O", 0.7777, 0.1629, 0.4305], ["O", 0.5353, 0.5145, 0.9694], ["Nb", 0.5386, 0.9122, 0.6174], ["O", 0.7749, 0.3245, 0.5797], ["O", 0.0771, 0.8867, 0.9386], ["Nb", 0.4587, 0.0467, 0.8935], ["Nb", 0.7447, 0.9069, 0.1979], ["O", 0.9731, 0.0832, 0.5438], ["O", 0.9598, 0.6988, 0.7076], ["O", 0.8655, 0.8793, 0.5759], ["O", 0.3776, 0.6127, 0.4984], ["O", 0.3075, 0.5774, 0.0258], ["O", 0.9675, 0.2198, 0.7447], ["O", 0.762, 0.0848, 0.6546], ["O", 0.6991, 0.4661, 0.419], ["O", 0.8726, 0.7175, 0.9704], ["Nb", 0.7314, 0.619, 0.363], ["O", 0.7571, 0.0797, 0.1587], ["Nb", 0.3846, 0.1769, 0.4895], ["Hf", 0.2667, 0.483, 0.1539], ["O", 0.3916, 0.3697, 0.8829], ["Nb", 0.2109, 0.0978, 0.2493], ["O", 0.232, 0.1313, 0.5457], ["Nb", 0.94, 0.6113, 0.8381], ["O", 0.377, 0.6548, 0.7989], ["O", 0.2277, 0.6179, 0.2866], ["O", 0.1346, 0.1116, 0.1101], ["Nb", 0.2594, 0.2869, 0.9012], ["O", 0.0704, 0.6561, 0.9269], ["O", 0.3319, 0.9302, 0.8701], ["O", 0.5048, 0.9899, 0.028], ["O", 0.4065, 0.4992, 0.2568], ["O", 0.6567, 0.9593, 0.4937], ["O", 0.1886, 0.8021, 0.7207], ["O", 0.1174, 0.8303, 0.1642], ["O", 0.782, 0.2862, 0.8428], ["O", 0.4598, 0.0558, 0.5583], ["O", 0.7973, 0.6606, 0.5096], ["Nb", 0.686, 0.3045, 0.432], ["O", 0.5749, 0.65, 0.362], ["O", 0.3543, 0.1465, 0.3389], ["Nb", 0.1125, 0.6145, 0.3991], ["O", 0.1673, 0.6983, 0.5184], ["O", 0.7105, 0.8567, 0.0505], ["O", 0.8649, 0.9614, 0.3391], ["O", 0.6932, 0.2897, 0.2696], ["O", 0.9128, 0.8743, 0.1405], ["O", 0.0738, 0.307, 0.5686], ["O", 0.5405, 0.2589, 0.467], ["O", 0.2564, 0.3282, 0.0745]]}, "structure_after_r2scan": {"lattice_angstrom": [[11.38, 0.048, -0.002], [0.048, 11.673, -0.158], [-0.002, -0.158, 11.619]], "sites_fractional": [["Hf", 0.2929, 0.6881, 0.6396], ["O", 0.9975, 0.6413, 0.1429], ["O", 0.7658, 0.5411, 0.2081], ["O", 0.3407, 0.3379, 0.5543], ["Nb", 0.0174, 0.8885, 0.2828], ["Nb", 0.4236, 0.6304, 0.3503], ["Nb", 0.0847, 0.1688, 0.6396], ["Nb", 0.8167, 0.7621, 0.6417], ["O", 0.0968, 0.4485, 0.1754], ["O", 0.4086, 0.827, 0.602], ["O", 0.5362, 0.1807, 0.8814], ["Nb", 0.4415, 0.8761, 0.1648], ["O", 0.1477, 0.4676, 0.4569], ["O", 0.5414, 0.9605, 0.7766], ["O", 0.3229, 0.9835, 0.18], ["Nb", 0.5754, 0.3442, 0.8727], ["Nb", 0.1786, 0.9225, 0.8243], ["O", 0.6481, 0.7939, 0.6334], ["Nb", 0.7308, 0.7811, 0.8988], ["O", 0.5864, 0.9153, 0.2391], ["O", 0.2019, 0.2866, 0.7437], ["O", 0.3976, 0.7783, 0.2894], ["O", 0.3115, 0.1381, 0.9135], ["O", 0.674, 0.293, 0.0334], ["O", 0.7796, 0.6514, 0.787], ["Nb", 0.9233, 0.5003, 0.179], ["O", 0.1169, 0.0056, 0.3463], ["O", 0.5803, 0.358, 0.7265], ["Nb", 0.794, 0.0224, 0.4899], ["Nb", 0.9244, 0.3359, 0.9033], ["Hf", 0.0765, 0.2748, 0.1272], ["O", 0.7654, 0.764, 0.2827], ["O", 0.9396, 0.5569, 0.346], ["O", 0.2109, 0.5355, 0.6804], ["Nb", 0.4485, 0.6317, 0.9315], ["Nb", 0.8123, 0.2185, 0.6861], ["O", 0.8948, 0.46, 0.0129], ["Nb", 0.1964, 0.4013, 0.599], ["O", 0.0201, 0.7669, 0.3695], ["O", 0.09, 0.3183, 0.9491], ["Nb", 0.0295, 0.7665, 0.0467], ["O", 0.9118, 0.2246, 0.0276], ["O", 0.961, 0.4617, 0.7958], ["O", 0.9124, 0.3304, 0.208], ["O", 0.4336, 0.7589, 0.0554], ["O", 0.1636, 0.2477, 0.2822], ["Nb", 0.7704, 0.2344, 0.1378], ["O", 0.576, 0.7363, 0.8886], ["O", 0.1302, 0.0536, 0.7511], ["O", 0.7876, 0.8765, 0.7947], ["O", 0.7719, 0.1625, 0.4212], ["O", 0.5555, 0.5071, 0.9316], ["Nb", 0.5379, 0.9148, 0.6196], ["O", 0.7832, 0.3217, 0.5767], ["O", 0.0722, 0.8871, 0.9389], ["Nb", 0.4599, 0.0397, 0.8994], ["Nb", 0.7472, 0.9105, 0.1972], ["O", 0.9376, 0.1164, 0.5791], ["O", 0.9724, 0.7025, 0.7014], ["O", 0.869, 0.8929, 0.573], ["O", 0.3802, 0.6117, 0.4998], ["O", 0.3235, 0.5654, 0.0244], ["O", 0.9632, 0.2224, 0.7725], ["O", 0.7264, 0.0921, 0.6514], ["O", 0.7053, 0.4684, 0.4202], ["O", 0.8783, 0.717, 0.9644], ["Nb", 0.7525, 0.6217, 0.3576], ["O", 0.7572, 0.0748, 0.161], ["Nb", 0.3889, 0.1841, 0.5006], ["Hf", 0.2738, 0.4811, 0.1554], ["O", 0.396, 0.3618, 0.8823], ["Nb", 0.2145, 0.098, 0.2573], ["O", 0.2164, 0.1468, 0.5464], ["Nb", 0.9493, 0.618, 0.8307], ["O", 0.377, 0.6494, 0.7932], ["O", 0.2283, 0.612, 0.2877], ["O", 0.1293, 0.107, 0.1193], ["Nb", 0.2607, 0.285, 0.9005], ["O", 0.0822, 0.6573, 0.9245], ["O", 0.3303, 0.9249, 0.8781], ["O", 0.5064, 0.9879, 0.0351], ["O", 0.4168, 0.4964, 0.2571], ["O", 0.6458, 0.9609, 0.486], ["O", 0.1875, 0.807, 0.7181], ["O", 0.1273, 0.8296, 0.1664], ["O", 0.7686, 0.3004, 0.8327], ["O", 0.4526, 0.0681, 0.5845], ["O", 0.8098, 0.6667, 0.511], ["Nb", 0.6858, 0.3125, 0.4296], ["O", 0.5858, 0.649, 0.3677], ["O", 0.3595, 0.1346, 0.3529], ["Nb", 0.1039, 0.6086, 0.3932], ["O", 0.1582, 0.6874, 0.5187], ["O", 0.7144, 0.8581, 0.0488], ["O", 0.8632, 0.9609, 0.3404], ["O", 0.6859, 0.2926, 0.2674], ["O", 0.918, 0.8734, 0.1419], ["O", 0.0515, 0.3203, 0.5893], ["O", 0.5374, 0.2645, 0.4677], ["O", 0.2604, 0.3237, 0.0774]]}, "run_times": ["r²SCAN and HSE06 on the channel's crystal in our DFT code (8 atoms): 55 s on 16 vCPUs (Intel Xeon).", "melt and quench of the insulator on the channel with PET-MAD, 10 runs (235 atoms): 581 to 1,154 s each on 16 vCPUs (AMD EPYC, Intel Xeon).", "r²SCAN relaxation of the stack in our DFT code, 10 runs (235 atoms): 431 to 1,075 s each on 16 vCPUs (AMD EPYC, Intel Xeon).", "melt, quench and vibrations of the glass with PET-MAD, on its energy's gradient, 6 runs (100 atoms): 2,597 to 3,628 s each on 4 vCPUs (AMD EPYC, Intel Xeon).", "r²SCAN relaxation of the glass in our DFT code, 6 runs (100 atoms): 145 to 1,783 s each on 16 vCPUs (AMD EPYC, Intel Xeon).", "levels of the glass in our DFT code, once with HSE06 and twice with dielectric-dependent PBE0, 6 runs (100 atoms): 257 to 800 s each on 16 vCPUs (AMD EPYC, Intel Xeon)."]}